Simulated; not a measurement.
{"series": "Core levels after a step on several surfaces: HCOOH replaces a surface OH with O₂CH, releasing H₂O", "what_changes": "the surface", "about": "These values are gathered from the members' own records, and the series may have further members that aren't given here. A pair of members is compared in the methods that have both. The methods disagree on it if two put it in opposite orders, each by more than any stated margin, and it's otherwise too close to tell if one is within that margin. Signs are counted likewise. A percentage is null where the mean size is within the margin. Agreement between methods doesn't show that they're right.", "quantities": [{"quantity": "O 1s binding energy from the clean face's vacuum level, in eV", "methods_and_checks": ["Plane-wave PAW DFT in VASP 6.6.1, as the difference of total energies with and without a core hole, corrected on a surface for the hole's periodic images. Each functional takes the same structure, which r²SCAN+rVV10 in our DFT code relaxed, mostly from a learned potential's proposal. Each element's binding energies are tied to one measured line, so the functionals' agreement on their size shows little, and it's their changes between members that test them. The runs have a frozen core, and on our test molecules r²SCAN's 2p shifts of Al, Si, P and S were on average 6 to 7% larger than all-electron PySCF's, by up to 0.6 eV, and some metals' were off by as large a share or more. A small shift whose initial- and final-state parts nearly cancel can be off by a larger one. A member with unlike atoms of an element gives the sort that its note names. Unless the quantity names an element, that atom can be of another element from one member to the next, as the one that binds comes first. Outside metals each face has its own zero, its vacuum level, so a change of binding energy between faces includes that of their potentials, and spectra wouldn't show it as it stands. Members can differ in their site and coverage, and their own records have the known errors."], "members": [{"member": "hydroxylated anatase TiO₂(001), with 4.7 terminal OH per nm²", "note": "1s of O in CHO2, bonded to C, and to Ti of the surface", "r²SCAN": 538.1, "HSE06": 538.16, "PBEsol": 538.04}, {"member": "hydroxylated bixbyite In₂O₃(111), with 3.4 bridging OH per nm²", "note": "1s of O in CHO2, bonded to C, and to In of the surface", "r²SCAN": 536.4, "HSE06": 536.34, "PBEsol": 536.43}, {"member": "hydroxylated hexagonal La₂O₃(0001), with 10.0 OH per nm²", "note": "1s of O in CHO2, bonded to C, and to 2 La of the surface; its own record has a doubt; its sort is unchecked against measurements. Its energy was slow to settle, as La₂O₃'s is without a hole too.", "r²SCAN": 535.89, "HSE06": 535.85, "PBEsol": 535.91}, {"member": "hydroxylated rutile SnO₂(110), with 4.7 terminal OH and 4.7 bridging OH per nm²", "note": "1s of O in CHO2, bonded to C, and to Sn of the surface; its sort is unchecked against measurements", "r²SCAN": 537.44, "HSE06": 537.41, "PBEsol": 537.36}, {"member": "hydroxylated wurtzite ZnO(0001), with 5.6 bridging OH per nm²", "note": "1s of O in CHO2, bonded to C, and to Zn of the surface; its own record has a doubt", "r²SCAN": 535.61, "HSE06": 535.58, "PBEsol": 535.63}, {"member": "hydroxylated β-Ga₂O₃(010), with 5.8 terminal OH and 5.8 bridging OH per nm²", "note": "1s of O in CHO2, bonded to C, and to Ga of the surface; its sort is unchecked against measurements", "r²SCAN": 537.31, "HSE06": 537.31, "PBEsol": 537.31}], "agreement": {"margin": 0.1, "all methods": {"on_each_member's_sign": {"agree": 6, "disagree": 0}, "on_each_pair's_order": {"agree": 14, "disagree": 0, "too_close_to_tell": 1}}, "HSE06 against r²SCAN": {"on_each_member's_sign": {"agree": 6, "disagree": 0}, "on_each_pair's_order": {"agree": 14, "disagree": 0, "too_close_to_tell": 1}, "mean_difference": -0.0167, "mean_absolute_difference_as_percent_of_the_mean_size": 0.0, "mean_absolute_difference_in_changes_between_members_as_percent_of_their_mean_size": 4.0}, "PBEsol against r²SCAN": {"on_each_member's_sign": {"agree": 6, "disagree": 0}, "on_each_pair's_order": {"agree": 14, "disagree": 0, "too_close_to_tell": 1}, "mean_difference": -0.0117, "mean_absolute_difference_as_percent_of_the_mean_size": 0.0, "mean_absolute_difference_in_changes_between_members_as_percent_of_their_mean_size": 4.5}}}, {"quantity": "C 1s binding energy from the clean face's vacuum level, in eV", "methods_and_checks": ["Plane-wave PAW DFT in VASP 6.6.1, as the difference of total energies with and without a core hole, corrected on a surface for the hole's periodic images. Each functional takes the same structure, which r²SCAN+rVV10 in our DFT code relaxed, mostly from a learned potential's proposal. Each element's binding energies are tied to one measured line, so the functionals' agreement on their size shows little, and it's their changes between members that test them. The runs have a frozen core, and on our test molecules r²SCAN's 2p shifts of Al, Si, P and S were on average 6 to 7% larger than all-electron PySCF's, by up to 0.6 eV, and some metals' were off by as large a share or more. A small shift whose initial- and final-state parts nearly cancel can be off by a larger one. A member with unlike atoms of an element gives the sort that its note names. Unless the quantity names an element, that atom can be of another element from one member to the next, as the one that binds comes first. Outside metals each face has its own zero, its vacuum level, so a change of binding energy between faces includes that of their potentials, and spectra wouldn't show it as it stands. Members can differ in their site and coverage, and their own records have the known errors."], "members": [{"member": "hydroxylated anatase TiO₂(001), with 4.7 terminal OH per nm²", "note": "1s of C in CHO2, bonded to H and 2 O; its own record has a doubt. Its energy was slow to settle, probably as electrons drifted into a level that the hole pulls down, so every functional's value may include some or all of that transfer.", "HSE06": 295.08, "PBEsol": 294.39}, {"member": "hydroxylated bixbyite In₂O₃(111), with 3.4 bridging OH per nm²", "note": "1s of C in CHO2, bonded to H and 2 O; its own record has a doubt. Its energy was slow to settle, probably as electrons drifted into a level that the hole pulls down, so every functional's value may include some or all of that transfer.", "r²SCAN": 292.99, "HSE06": 293.29, "PBEsol": 292.78}, {"member": "hydroxylated hexagonal La₂O₃(0001), with 10.0 OH per nm²", "note": "1s of C in CHO2, bonded to H and 2 O; its own record has a doubt; its sort is unchecked against measurements. Its energy was slow to settle, as La₂O₃'s is without a hole too.", "r²SCAN": 292.55, "HSE06": 292.84, "PBEsol": 292.46}, {"member": "hydroxylated rutile SnO₂(110), with 4.7 terminal OH and 4.7 bridging OH per nm²", "note": "1s of C in CHO2, bonded to H and 2 O; its own record has a doubt; its sort is unchecked against measurements. Its energy was slow to settle, probably as electrons drifted into a level that the hole pulls down, so every functional's value may include some or all of that transfer.", "r²SCAN": 294.0, "HSE06": 294.25, "PBEsol": 293.69}, {"member": "hydroxylated wurtzite ZnO(0001), with 5.6 bridging OH per nm²", "note": "1s of C in CHO2, bonded to H and 2 O; its own record has a doubt. Its energy was slow to settle, probably as electrons drifted into a level that the hole pulls down, so every functional's value may include some or all of that transfer.", "r²SCAN": 291.83, "HSE06": 292.22, "PBEsol": 291.72}, {"member": "hydroxylated β-Ga₂O₃(010), with 5.8 terminal OH and 5.8 bridging OH per nm²", "note": "1s of C in CHO2, bonded to H and 2 O; its own record has a doubt; its sort is unchecked against measurements. Its energy was slow to settle, probably as electrons drifted into a level that the hole pulls down, so every functional's value may include some or all of that transfer.", "r²SCAN": 293.88, "HSE06": 294.18, "PBEsol": 293.63}]}, {"quantity": "shift from the substrate's own line, of a surface atom that the species has changed, in eV", "methods_and_checks": ["Plane-wave PAW DFT in VASP 6.6.1, as the difference of total energies with and without a core hole, corrected on a surface for the hole's periodic images. Each functional takes the same structure, which r²SCAN+rVV10 in our DFT code relaxed, mostly from a learned potential's proposal. Each element's binding energies are tied to one measured line, so the functionals' agreement on their size shows little, and it's their changes between members that test them. The runs have a frozen core, and on our test molecules r²SCAN's 2p shifts of Al, Si, P and S were on average 6 to 7% larger than all-electron PySCF's, by up to 0.6 eV, and some metals' were off by as large a share or more. A small shift whose initial- and final-state parts nearly cancel can be off by a larger one. A member with unlike atoms of an element gives the sort that its note names. Unless the quantity names an element, that atom can be of another element from one member to the next, as the one that binds comes first. Outside metals each face has its own zero, its vacuum level, so a change of binding energy between faces includes that of their potentials, and spectra wouldn't show it as it stands. Members can differ in their site and coverage, and their own records have the known errors."], "members": [{"member": "hydroxylated anatase TiO₂(001), with 4.7 terminal OH per nm²", "note": "2p3/2 of surface Ti bonded to 5 O, and to O of the species", "r²SCAN": 0.13, "HSE06": 0.12, "PBEsol": 0.13}, {"member": "hydroxylated bixbyite In₂O₃(111), with 3.4 bridging OH per nm²", "note": "3d5/2 of surface In bonded to 5 O, and to O of the species", "r²SCAN": 0.15, "HSE06": 0.14, "PBEsol": 0.15}, {"member": "hydroxylated rutile SnO₂(110), with 4.7 terminal OH and 4.7 bridging OH per nm²", "note": "3d5/2 of surface Sn bonded to 5 O, and to O of the species; its sort is unchecked against measurements", "r²SCAN": 0.28, "HSE06": 0.28, "PBEsol": 0.27}, {"member": "hydroxylated wurtzite ZnO(0001), with 5.6 bridging OH per nm²", "note": "2p3/2 of surface Zn bonded to 3 O, and to O of the species; its own record has a doubt. Its polar slab has a field that, by a PBEsol test of one ending, lowers the top's lines against the substrate's own by roughly 0.2 eV, which can be most of a shift.", "r²SCAN": 0.19, "HSE06": 0.25, "PBEsol": 0.17}, {"member": "hydroxylated β-Ga₂O₃(010), with 5.8 terminal OH and 5.8 bridging OH per nm²", "note": "2p3/2 of surface Ga bonded to 4 O, and to 2 O of the species; its sort is unchecked against measurements", "r²SCAN": 0.18, "HSE06": 0.19, "PBEsol": 0.17}], "agreement": {"margin": 0.1, "all methods": {"on_each_member's_sign": {"agree": 5, "disagree": 0}, "on_each_pair's_order": {"agree": 2, "disagree": 0, "too_close_to_tell": 8}}, "HSE06 against r²SCAN": {"on_each_member's_sign": {"agree": 5, "disagree": 0}, "on_each_pair's_order": {"agree": 2, "disagree": 0, "too_close_to_tell": 8}, "mean_difference": 0.01, "mean_absolute_difference_as_percent_of_the_mean_size": 9.7, "mean_absolute_difference_in_changes_between_members_as_percent_of_their_mean_size": null}, "PBEsol against r²SCAN": {"on_each_member's_sign": {"agree": 5, "disagree": 0}, "on_each_pair's_order": {"agree": 2, "disagree": 0, "too_close_to_tell": 8}, "mean_difference": -0.008, "mean_absolute_difference_as_percent_of_the_mean_size": 4.3, "mean_absolute_difference_in_changes_between_members_as_percent_of_their_mean_size": null}}}]}